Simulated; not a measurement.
{"formula": "Tl2Cu2SnS4", "space_group": "Ibam", "property": "refractive index and optical absorption", "method": {"name": "r²SCAN by independent particles, moved to HSE06's gap, without excitons, local fields, phonons or spin–orbit coupling", "program": "dft", "known_error": "In our tests on 54 crystals with direct gaps over 1.2 eV, it missed the refractive index measured below the gap by 3% on average, while Abbe numbers were about a quarter too high, and absorption near the edge was often only half the measured."}, "notes": ["If p, d or f levels of Tl form a band edge, spin–orbit coupling mixes them, which can brighten a weak or forbidden transition, though not one that parity forbids, and can shrink the spread between polarisations.", "The onsets share the error of HSE06's gap. In our tests on 80 compounds of Cu or Ag, HSE06 missed the measured gap by 0.35 eV on average, and was usually too narrow.", "The remaining notes are on the crystal's structure and ground state.", "r²SCAN puts Cu's and Ag's filled d levels too high, so such a compound's gap is typically 0.6 to 1.1 eV too narrow, and can close.", "With spin–orbit coupling a gap in r²SCAN is usually too narrow, so it needn't be nearer the real one than the gap without."], "caution": "Some of these results are doubtful; see the notes after them.", "values": {"refractive_index_at_long_wavelengths": 2.87, "electronic_permittivity": 8.24, "refractive_index_at_589_nm": 3.52, "refractive_index_at_589_nm_by_polarisation": {"along a": 3.35, "along b": 3.84, "along c": 3.37}, "birefringence_at_long_wavelengths": 0.075, "birefringence_at_589_nm": 0.491, "abbe_number": null, "onset_of_direct_absorption_at_1_per_μm_eV": 1.68, "onset_above_band_gap_eV": 0.64, "onset_of_direct_absorption_at_10_per_μm_eV": 2.06, "direct_absorption_at_589_nm_per_μm": 12, "efficiency_of_an_ideal_solar_cell_0.5_μm_thick_by_direct_absorption_percent": 15.4}, "structure": {"cell": {"a": 5.29, "b": 11.503, "c": 13.614}, "sites": [["Tl", "8j", 0.2364, 0.3789, 0], ["Cu", "8g", 0, 0.2748, 0.25], ["Sn", "4a", 0, 0, 0.25], ["S", "16k", 0.2328, 0.1308, 0.1448]], "relaxed_in": "r²SCAN", "starting_structure": "a measured one from the Crystallography Open Database"}, "ground_state": {"method": "r²SCAN", "program": "dft", "energy_above_hull_meV_per_atom": 35, "magnetic_order": "none"}, "notes_on_the_results": {"notes": ["Every transition is moved up by 0.73 eV, which makes the least direct gap 1.55 eV, as in HSE06. The band gap in HSE06 is 1.04 eV, and without phonons nothing is absorbed between the two.", "The transition across r²SCAN's least direct gap, at Γ, is forbidden or nearly so: its Kane energy 2|p|²/m is under 0.01 eV. The first transition at that point whose mean Kane energy is 1 eV or more lies 2.19 eV higher.", "Some polarisation reaches 1 per μm at 1.64 eV, and at 1.76 eV all of them do, a spread of 0.12 eV. By axis, it is first reached at 1.64 eV along a, 1.68 eV along b and 1.76 eV along c.", "Up to 9 eV, the mean ε₂, smoothed, has peaks of 5.6 at 2.5 eV and 9.4 at 6.1 eV.", "Light of 589 nm lies above the direct gap, so the index there is the real part of a complex one, which we haven't tested and which can change fast with the wavelength. The mean index doesn't rise from 656 nm to 486, where it is 3.44 and 3.16, so it has no Abbe number.", "Sunlight (AM1.5G) offers 46.0 mA/cm² above the band gap of 1.04 eV, of which a film 500 nm thick on a mirror, with no reflection at its front, absorbs 22.8 by direct transitions. With only the radiative loss of a perfect absorber with that gap, a film's efficiency would be 15.4%. With so indirect a gap a real film also absorbs with a phonon's help, as silicon does, and could be far more efficient.", "Spin–orbit coupling, which is left out, narrows the least direct gap by 0.16 eV, and may move the onsets by as much."]}, "run_times": {"this_property": ["HSE06 single point with band energies (18 atoms, 45 k-points, bands at 10 k-points): 45 s on 16 vCPUs (AMD EPYC).", "r²SCAN single point with independent-particle optics, 2 runs (18 atoms, 81 k-points): 54 s (1 k-point for the optics, 27 empty bands) and 22 min (77 empty bands) on 4 vCPUs (Intel Xeon).", "Together these used 1.7 vCPU-hours."]}}